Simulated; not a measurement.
{"formula": "Ta2Zn3Al3", "space_group": "Pmmm", "property": "orbital make-up of the electronic states", "method": {"name": "r²SCAN, with Löwdin's projections of the states", "program": "our DFT code", "known_error": "In our tests on 61 crystals, our DFT code and VASP agreed within 0.05 eV on a centre and 1 point on a share nine times in ten, but another choice of orbitals often changes a share by 10 to 60% of itself, and typically moves a centre by 0.1 eV, or by 0.3 for an early metal's d and 0.7 for a metal's p."}, "notes": ["Our DFT code projects the states on free atoms' orbitals, made orthogonal by Löwdin's method, and our own script averages over energy, so counts and shares are approximate.", "A shell's centre is the mean energy of the middle 80% of its filled states, over all its element's atoms, and its marks are the means around their 10% and 90% points. Its count includes its share of the bonds, so a formally empty shell has one too.", "In our tests against measurement (in arXiv:1505.05245 and arXiv:2007.11150), r²SCAN put the d states of Zn and Cd 1.6 to 3.2 eV too high.", "Energies are from the Fermi level, and states are counted down to −17 eV. A shell may have gaps between its marks, so its centre is a mean and needn't be a level. Weight in a distant band can pull a mark far out, and the centre too.", "Densities of states are of both spins, and are converged to about 5%, except beside narrow peaks and in dips. Those at the Fermi level are averaged over about 0.1 eV, so beside a steep edge they take in its tail.", "The rest of the states lies in shells that aren't named, such as most elements' outer s, or in no orbital, as between the atoms. Most metals' empty p shells aren't projected on, so their neighbours' counts and shares take in part of that weight.", "These states are calculated without spin–orbit coupling, which would split Ta 5d."], "structure": {"cell": {"a": 3.926, "b": 3.961, "c": 7.755}, "sites": [["Ta", "2q", 0, 0, 0.2515], ["Zn", "1e", 0, 0.5, 0], ["Zn", "2t", 0.5, 0.5, 0.2493], ["Al", "1b", 0.5, 0, 0], ["Al", "1d", 0.5, 0, 0.5], ["Al", "1g", 0, 0.5, 0.5]], "relaxed_in": "r²SCAN", "starting_structure": "a calculated one from the Alexandria database"}, "values": {"filled_shells": {"Ta 5d": {"electrons_per_atom": 4.8, "centre_eV": -2.81, "lower_mark_eV": -6.4, "upper_mark_eV": -0.8}, "Zn 3d": {"electrons_per_atom": 9.9, "centre_eV": -8.11, "lower_mark_eV": -8.5, "upper_mark_eV": -7.6}, "Al 3p": {"electrons_per_atom": 2.5, "centre_eV": -4.5, "lower_mark_eV": -8.7, "upper_mark_eV": -1.7}}, "states_at_the_fermi_level_per_eV_per_atom": 0.31, "mean_states_per_eV_per_atom_in_ranges_from_the_fermi_level": {"−1.5 to 0 eV": 0.25, "−0.3 to 0 eV": 0.25, "0 to 0.3 eV": 0.33, "0 to 1.5 eV": 0.54}, "shares_at_the_fermi_level_percent": {"Ta 5d": 59, "Al 3p": 19, "Zn 3d": 2, "the rest": 20}, "states_at_the_fermi_level_per_eV_per_atom_of_its_element": {"Ta 5d": 0.73, "Zn 3d": 0.014, "Al 3p": 0.16}}, "ground_state": {"method": "r²SCAN", "program": "our DFT code", "energy_above_hull_meV_per_atom": 70, "magnetic_order": "none"}, "notes_on_the_results": {"notes": ["Within 1.5 eV of the Fermi level the density of states, per eV and atom and averaged over about 0.1 eV, is highest (0.79) at +1.35 eV. Within 1.5 eV of the Fermi level it is lowest (0.17) at −0.35 eV."]}, "run_times": {"this_property": ["Our DFT code, r²SCAN single point with density of states (8 atoms, 405 k-points, 2,601-point k-mesh for the density of states): 16 s on 16 vCPUs (AMD EPYC)."]}}